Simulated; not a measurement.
{"material": "C49-TiSi₂ on Ga₂AsP(001)", "family": "semiconductors under one contact", "design": {"semiconductor": "Ga2AsP", "face": "(001)", "contact": "C49-TiSi2"}, "name": "C49-TiSi₂ on Ga₂AsP(001)", "semiconductor": "Ga2AsP", "semiconductor_face": "(001)", "contact": "C49-TiSi2", "contact_structure": "C49", "contact_space_group": "Cmcm", "spin": "none, so any magnetic order is left out", "terminating_element": null, "segregated_element": null, "method": "Periodic cells of alternating semiconductor and contact, each with two interfaces and its own orientation of the contact, which takes the strain. The learned potential PET-MAD chose each cell's endings and arrangement. Our DFT code then relaxed all but the semiconductor's middle in r²SCAN (PAW, 480 eV). A barrier joins r²SCAN's Fermi level to the bulk's HSE06 band edges through the electrostatic potential in that middle, with spin–orbit coupling in the valence edge. It and the interface energy are means of the cell's two interfaces. The interface energy is against the bulk semiconductor and the strained contact, whose strain energy is the learned potential's, at the chemical potentials given, which are in the middle of any range that is left free, and against the pure element for any added atoms. That with no reservoir has each cell at the potentials that favour it least, of those that the two crystals allow with the difference between the two mixed elements held as given. A relaxation has settled once its forces are under 0.12 eV/Å and the next step promises under 0.03 eV, or once they are under 0.35 eV/Å and two steps have gained under 0.03 eV.", "check_against_measurements": {"summary": "The calculated electron barriers were compared with 84 published values, for cleanly laid metals and a few silicides on 16 semiconductors, and their difference between two semiconductors under one contact was 0.42 eV off (root mean square), or 0.38 eV without two partly finished cases. Diamond, SiC, GaN and ZnO were then set aside, as their barriers had been 0.6 to 1.2 eV off in separate checks of changing the contact, and on the other eleven it was 0.30 eV off, against 0.58 eV for predicting none, with barriers that were 0.16 eV too low on average, and nearly 0.4 eV on ZnS, ZnTe and CdTe. The difference between two contacts on one III–V crystal was worse than predicting none, and so was that between two nitrides or other such compounds on Si or Ge. On Ge, counting a later comparison, six of the seven contacts that were calculated under 0.35 eV measure 0.49 to 0.60. The ordered alloys, InAs, GaSb, AlSb, AlP, BP, BAs, BeTe, CdSe, the polar faces of CdS, compound contacts on any of these but Si and Ge, hole barriers, interface energies and the effect of changing the face are unchecked.", "properties": {"electron barrier": {"bar": "missed, with an error in a change of 0.42 eV, against a bar of 0.40 and 1.50 for predicting no change, once two partly finished cases are counted", "least_change_taken_as_resolved": "0.45 eV"}}, "failed": {"a barrier's change between two contacts on one III–V crystal": "an error in a change of 0.22 eV, against a bar of 0.40 and 0.17 for predicting no change", "a barrier's change between two nitrides or other such compounds on Si or Ge": "an error in a change of 0.36 eV, against a bar of 0.40 and 0.26 for predicting no change"}}, "notes": ["with one cell, the barrier is that of the arrangement found, and another search could give a different one", "arsenic's chemical potential is against its layers as r²SCAN relaxed them, which lie much further apart than in grey arsenic", "every interface is clean and at 0 K; the search lets the outer 3 to 4 Å of each crystal mix, which for a reactive metal can take up most or all of the contact, as that may be only 11 Å thick", "the search is short and can miss the lowest arrangement, and the barriers have no image lowering or band bending", "the k-mesh is shifted to leave out the zone's centre, so states at a band's very edge aren't sampled; a negative barrier means that the Fermi level lies in the band, and its size is rough", "VASP supplied the band edges' small steps from the k-mesh to the true extrema, and the spin–orbit shift", "the two mixed elements' chemical potentials differ as the energies of formation of GaAs and GaP do, or as nearly as the contact allows", "Ga₂AsP is an ordered crystal, which stands for the alloy with equal parts"], "caution": "Some of these results are doubtful; see the notes after them.", "electron_barrier_eV": 1.23, "hole_barrier_eV": 0.58, "hse06_band_gap_eV": 1.81, "interface_energy_J_per_m2": 0.33, "interface_energy_with_no_reservoir_J_per_m2": 1.21, "values_are": "means over the cells", "cells_without_a_result": 0, "barrier_standard_error_eV": 0.14, "barrier_standard_error_is": "from the 0.14 eV by which such a contact's cells usually scatter", "chemical_potentials_against_the_elements_eV": {"Ga": -0.44, "As": -0.44, "P": -0.59, "Ti": -0.83, "Si": -0.41}, "cells": [{"contact_face": "(010)", "contact_strains_percent": [-0.3, -1.4], "area_angstrom2": 61.8, "formula": "As21Ga36P21Si50Ti30", "electron_barrier_eV": 1.23, "hole_barrier_eV": 0.58, "interface_energy_J_per_m2": 0.33, "k_mesh": [4, 4, 1], "largest_force_eV_per_angstrom": 0.053, "relaxation_settled": true, "thickest_mixed_layer_angstrom": 0.0, "contact_atoms": 80, "contact_atoms_over_3.6_angstrom_from_the_semiconductors": 50, "structure_from_the_learned_potential": {"lattice_angstrom": [[7.861, 0.0, 0.0], [0.0, 7.861, 0.0], [-0.351, 2.796, 45.487]], "species": ["Si", "Si", "Si", "Si", "Si", "Si", "Si", "Si", "Si", "Si", "Ti", "Ti", "Ti", "Ti", "Ti", "P", "P", "P", "As", "P", "Ga", "Ga", "Ga", "Ga", "As", "As", "As", "As", "Ga", "Ga", "Ga", "Ga", "P", "P", "P", "P", "Ga", "Ga", "Ga", "Ga", "As", "As", "As", "As", "Ga", "Ga", "Ga", "Ga", "P", "P", "P", "P", "Ga", "Ga", "Ga", "Ga", "As", "As", "As", "As", "Ga", "Ga", "Ga", "Ga", "P", "P", "P", "P", "Ga", "Ga", "Ga", "Ga", "As", "As", "As", "As", "Ga", "Ga", "Ga", "Ga", "P", "P", "P", "P", "Ga", "Ga", "Ga", "Ga", "As", "As", "As", "As", "P", "Ti", "Ti", "Ti", "Ti", "Ti", "Si", "Si", "Si", "Si", "Si", "Si", "Si", "Si", "Si", "Si", "Ti", "Ti", "Ti", "Ti", "Ti", "Si", "Si", "Si", "Si", "Si", "Si", "Si", "Si", "Si", "Si", "Ti", "Ti", "Ti", "Ti", "Ti", "Si", "Si", "Si", "Si", "Si", "Si", "Si", "Si", "Si", "Si", "Ti", "Ti", "Ti", "Ti", "Ti", "Si", "Si", "Si", "Si", "Si", "Si", "Si", "Si", "Si", "Si", "Ti", "Ti", "Ti", "Ti", "Ti"], "cartesian_positions_angstrom": [[1.222, 5.522, -15.952], [5.936, 3.946, -15.953], [5.159, 1.58, -15.948], [2.789, 2.37, -15.947], [7.51, 0.813, -15.942], [2.001, 0.016, -15.939], [6.713, 6.312, -15.934], [4.36, 7.083, -15.926], [0.442, 3.169, -15.934], [3.572, 4.72, -15.912], [7.523, 4.752, -13.956], [4.381, 3.081, -13.951], [1.212, 1.584, -13.926], [2.763, 6.319, -13.923], [5.949, 0.047, -13.883], [3.57, 0.743, -13.132], [0.427, 7.147, -13.124], [6.744, 2.503, -13.11], [5.154, 5.397, -13.06], [1.996, 3.928, -12.82], [0.103, 3.633, -11.256], [3.817, 4.181, -11.203], [4.601, 0.168, -11.089], [7.227, 7.69, -11.083], [7.741, 5.69, -9.794], [4.05, 2.141, -9.773], [3.846, 6.084, -9.729], [0.086, 1.776, -9.729], [1.856, 5.917, -8.335], [2.065, 1.94, -8.324], [5.831, 5.839, -8.295], [5.968, 2.018, -8.288], [5.896, -0.003, -6.982], [5.896, 3.929, -6.91], [1.963, 7.857, -6.955], [1.966, 3.931, -6.985], [0.0, 0.0, -5.61], [7.861, 3.931, -5.61], [3.93, 7.862, -5.61], [3.93, 3.931, -5.61], [0.0, 1.965, -4.171], [0.0, 5.896, -4.171], [3.93, 1.965, -4.171], [3.93, 5.896, -4.171], [5.896, 1.965, -2.731], [5.896, 5.896, -2.731], [1.965, 1.965, -2.731], [1.965, 5.896, -2.731], [5.896, 0.0, -1.39], [5.896, 3.931, -1.39], [1.965, 7.862, -1.39], [1.965, 3.931, -1.39], [0.0, 0.0, -0.048], [7.861, 3.931, -0.048], [3.93, 7.862, -0.048], [3.93, 3.931, -0.048], [0.0, 1.965, 1.39], [0.0, 5.896, 1.39], [3.93, 1.965, 1.39], [3.93, 5.896, 1.39], [5.896, 1.965, 2.83], [5.896, 5.896, 2.83], [1.965, 1.965, 2.83], [1.965, 5.896, 2.83], [5.896, 0.0, 4.172], [5.896, 3.931, 4.172], [1.965, 7.862, 4.172], [1.965, 3.931, 4.172], [0.0, 0.0, 5.513], [7.861, 3.931, 5.513], [3.93, 7.862, 5.513], [3.93, 3.931, 5.513], [0.001, 1.965, 6.966], [-0.006, 5.896, 6.962], [3.932, 1.963, 6.902], [3.929, 5.897, 6.98], [2.013, 1.9, 8.363], [5.849, 2.036, 8.364], [1.946, 5.811, 8.42], [5.908, 5.982, 8.429], [1.809, 7.798, 9.731], [6.032, 3.992, 9.737], [2.121, 3.814, 9.752], [5.743, 0.127, 9.768], [0.134, 3.253, 10.964], [7.721, 0.634, 11.011], [3.712, 7.837, 11.102], [4.137, 3.979, 11.133], [3.996, 5.948, 12.76], [2.562, 1.259, 13.016], [0.824, 4.407, 13.041], [5.485, 2.798, 13.064], [7.209, 7.521, 13.104], [0.075, 1.988, 13.88], [6.363, 5.199, 13.932], [1.629, 6.76, 13.933], [3.193, 3.603, 13.949], [4.858, 0.446, 13.954], [7.149, 3.601, 15.911], [3.234, 7.525, 15.926], [4.788, 4.393, 15.931], [2.435, 5.179, 15.932], [0.876, 0.456, 15.934], [1.646, 2.803, 15.936], [4.015, 2.027, 15.939], [5.584, 6.744, 15.944], [0.078, 5.957, 15.945], [6.378, 1.248, 15.95], [4.009, 5.957, 17.94], [7.161, 7.53, 17.938], [5.584, 2.817, 17.932], [2.44, 1.235, 17.935], [0.861, 4.379, 17.927], [6.368, 5.171, 18.539], [1.652, 6.74, 18.54], [0.081, 2.026, 18.545], [4.799, 0.455, 18.538], [3.222, 3.596, 18.536], [5.584, 6.743, 20.136], [0.869, 0.452, 20.138], [7.155, 3.598, 20.137], [4.012, 2.026, 20.134], [2.439, 5.168, 20.136], [0.082, 5.956, 20.756], [3.226, 7.528, 20.756], [1.654, 2.812, 20.756], [6.37, 1.24, 20.756], [4.798, 4.384, 20.756], [7.156, 7.53, 22.734], [2.44, 1.24, 22.734], [0.867, 4.386, 22.735], [5.584, 2.813, 22.734], [4.012, 5.958, 22.734], [6.37, 5.17, 22.753], [1.654, 6.742, 22.753], [0.081, 2.026, 22.753], [4.798, 0.453, 22.753], [3.225, 3.598, 22.753], [5.584, 6.74, 24.732], [0.868, 0.452, 24.732], [7.157, 3.596, 24.732], [4.011, 2.022, 24.732], [2.44, 5.167, 24.732], [0.082, 5.956, 25.357], [3.226, 7.526, 25.36], [1.654, 2.809, 25.355], [6.37, 1.236, 25.353], [4.797, 4.383, 25.353], [7.155, 7.529, 26.953], [2.437, 1.236, 26.954], [0.872, 4.382, 26.949], [5.583, 2.809, 26.943], [4.015, 5.951, 26.954], [1.658, 6.74, 27.548], [4.792, 0.453, 27.56], [3.229, 3.588, 27.559], [0.078, 2.03, 27.556], [6.377, 5.168, 27.549]]}, "structure_relaxed_in_r2scan": {"lattice_angstrom": [[7.861, 0.0, 0.0], [0.0, 7.861, 0.0], [-0.353, 2.796, 45.49]], "species": ["Si", "Si", "Si", "Si", "Si", "Si", "Si", "Si", "Si", "Si", "Ti", "Ti", "Ti", "Ti", "Ti", "P", "P", "P", "As", "P", "Ga", "Ga", "Ga", "Ga", "As", "As", "As", "As", "Ga", "Ga", "Ga", "Ga", "P", "P", "P", "P", "Ga", "Ga", "Ga", "Ga", "As", "As", "As", "As", "Ga", "Ga", "Ga", "Ga", "P", "P", "P", "P", "Ga", "Ga", "Ga", "Ga", "As", "As", "As", "As", "Ga", "Ga", "Ga", "Ga", "P", "P", "P", "P", "Ga", "Ga", "Ga", "Ga", "As", "As", "As", "As", "Ga", "Ga", "Ga", "Ga", "P", "P", "P", "P", "Ga", "Ga", "Ga", "Ga", "As", "As", "As", "As", "P", "Ti", "Ti", "Ti", "Ti", "Ti", "Si", "Si", "Si", "Si", "Si", "Si", "Si", "Si", "Si", "Si", "Ti", "Ti", "Ti", "Ti", "Ti", "Si", "Si", "Si", "Si", "Si", "Si", "Si", "Si", "Si", "Si", "Ti", "Ti", "Ti", "Ti", "Ti", "Si", "Si", "Si", "Si", "Si", "Si", "Si", "Si", "Si", "Si", "Ti", "Ti", "Ti", "Ti", "Ti", "Si", "Si", "Si", "Si", "Si", "Si", "Si", "Si", "Si", "Si", "Ti", "Ti", "Ti", "Ti", "Ti"], "cartesian_positions_angstrom": [[1.226, 5.52, -15.957], [5.938, 3.945, -15.961], [5.159, 1.577, -15.95], [2.79, 2.37, -15.953], [7.516, 0.81, -15.945], [2.005, 0.016, -15.95], [6.719, 6.316, -15.935], [4.359, 7.085, -15.93], [0.444, 3.17, -15.943], [3.572, 4.721, -15.923], [7.503, 4.757, -13.986], [4.4, 3.09, -13.98], [1.234, 1.581, -13.95], [2.745, 6.325, -13.945], [5.951, 0.053, -13.898], [3.581, 0.727, -13.144], [0.42, 7.174, -13.134], [6.778, 2.513, -13.14], [5.119, 5.388, -13.064], [1.992, 3.934, -12.815], [0.097, 3.646, -11.255], [3.81, 4.158, -11.196], [4.597, 0.162, -11.106], [7.228, 7.691, -11.1], [7.743, 5.692, -9.788], [4.045, 2.131, -9.761], [3.85, 6.077, -9.733], [0.079, 1.779, -9.731], [1.866, 5.918, -8.329], [2.054, 1.939, -8.317], [5.827, 5.834, -8.29], [5.97, 2.022, -8.28], [5.897, -0.003, -6.985], [5.896, 3.93, -6.906], [1.963, 7.858, -6.95], [1.965, 3.931, -6.986], [0.0, 0.0, -5.61], [7.861, 3.931, -5.61], [3.93, 7.862, -5.61], [3.93, 3.931, -5.61], [0.0, 1.965, -4.171], [0.0, 5.896, -4.171], [3.93, 1.965, -4.171], [3.93, 5.896, -4.171], [5.896, 1.965, -2.731], [5.896, 5.896, -2.731], [1.965, 1.965, -2.731], [1.965, 5.896, -2.731], [5.896, 0.0, -1.39], [5.896, 3.931, -1.39], [1.965, 7.862, -1.39], [1.965, 3.931, -1.39], [0.0, 0.0, -0.048], [7.861, 3.931, -0.048], [3.93, 7.862, -0.048], [3.93, 3.931, -0.048], [0.0, 1.965, 1.39], [0.0, 5.896, 1.39], [3.93, 1.965, 1.39], [3.93, 5.896, 1.39], [5.896, 1.965, 2.83], [5.896, 5.896, 2.83], [1.965, 1.965, 2.83], [1.965, 5.896, 2.83], [5.896, 0.0, 4.172], [5.896, 3.931, 4.172], [1.965, 7.862, 4.172], [1.965, 3.931, 4.172], [0.0, 0.0, 5.513], [7.861, 3.931, 5.513], [3.93, 7.862, 5.513], [3.93, 3.931, 5.513], [0.002, 1.966, 6.976], [-0.001, 5.896, 6.958], [3.933, 1.963, 6.899], [3.931, 5.897, 6.986], [2.023, 1.885, 8.366], [5.843, 2.039, 8.365], [1.945, 5.806, 8.426], [5.914, 5.982, 8.431], [1.815, 7.791, 9.731], [6.039, 3.991, 9.728], [2.126, 3.804, 9.748], [5.75, 0.127, 9.76], [0.14, 3.256, 10.969], [7.724, 0.622, 11.021], [3.727, 7.844, 11.089], [4.139, 3.98, 11.112], [3.999, 5.942, 12.737], [2.571, 1.221, 13.028], [0.787, 4.388, 13.049], [5.474, 2.832, 13.069], [7.229, 7.544, 13.123], [0.071, 1.993, 13.906], [6.371, 5.224, 13.959], [1.623, 6.74, 13.952], [3.192, 3.574, 13.986], [4.866, 0.471, 13.997], [7.151, 3.606, 15.932], [3.236, 7.524, 15.938], [4.786, 4.396, 15.941], [2.434, 5.176, 15.945], [0.872, 0.449, 15.948], [1.643, 2.804, 15.94], [4.014, 2.027, 15.959], [5.583, 6.744, 15.961], [0.077, 5.959, 15.957], [6.378, 1.247, 15.959], [4.008, 5.957, 17.981], [7.158, 7.534, 17.981], [5.591, 2.816, 17.969], [2.432, 1.239, 17.968], [0.864, 4.383, 17.97], [6.371, 5.174, 18.55], [1.651, 6.741, 18.549], [0.081, 2.028, 18.558], [4.795, 0.456, 18.545], [3.225, 3.597, 18.544], [5.583, 6.746, 20.14], [0.866, 0.452, 20.145], [7.157, 3.602, 20.145], [4.012, 2.027, 20.14], [2.437, 5.167, 20.139], [0.08, 5.957, 20.755], [3.224, 7.529, 20.752], [1.655, 2.811, 20.754], [6.369, 1.241, 20.754], [4.798, 4.385, 20.752], [7.156, 7.529, 22.743], [2.439, 1.239, 22.742], [0.867, 4.384, 22.742], [5.584, 2.812, 22.741], [4.011, 5.957, 22.742], [6.37, 5.171, 22.75], [1.653, 6.743, 22.75], [0.081, 2.026, 22.751], [4.797, 0.453, 22.749], [3.226, 3.598, 22.749], [5.583, 6.743, 24.742], [0.868, 0.453, 24.739], [7.155, 3.599, 24.739], [4.013, 2.024, 24.738], [2.44, 5.17, 24.739], [0.082, 5.955, 25.352], [3.226, 7.53, 25.353], [1.654, 2.811, 25.351], [6.371, 1.237, 25.349], [4.796, 4.385, 25.348], [7.154, 7.528, 26.945], [2.439, 1.24, 26.945], [0.869, 4.383, 26.942], [5.583, 2.81, 26.935], [4.013, 5.957, 26.944], [1.655, 6.742, 27.515], [4.796, 0.46, 27.532], [3.229, 3.594, 27.522], [0.078, 2.028, 27.521], [6.371, 5.163, 27.522]]}}], "notes_on_the_results": {"notes": ["in cell 1 the two interfaces together are rich in the semiconductor's anions, as the search could choose among a face's endings and add atoms; a real contact with fewer to draw on could have another barrier", "the search could add or remove atoms at the chemical potentials given, as if from a reservoir, and the interface energy includes what that gained; had the two crystals been their only source, with pure elements left over or the alloy's proportions shifted, the same cells would give 1.21 J/m², or less if those elements reacted in turn", "along (001) this ordered alloy is a stack of pure planes, and the search tried only three of each face's four endings, so which parent compound's layer meets the contact, and a surplus of up to a plane, may come from that limit or from only a slight preference"]}, "run_times": ["structure search with the learned potential PET-MAD (158 atoms): 958 s on 16 vCPUs (AMD EPYC).", "r²SCAN relaxation in our DFT code (158 atoms): 197 s on 16 vCPUs (Intel Xeon).", "r²SCAN single point in our DFT code (158 atoms): 1,551 s on 16 vCPUs (Intel Xeon)."]}